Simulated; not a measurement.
{"formula": "AgSb2TeSe3", "space_group": "R-3m", "property": "Bader charges", "method": {"name": "r²SCAN+rVV10, with Bader's analysis of the density", "program": "our DFT code", "known_error": "In our tests on over 100 crystals, our DFT code's and VASP's mean charges of an element differed by 0.01 e in the median, and by about 0.3 e at most, in perchlorates, where our DFT code's match a calculation with all the electrons."}, "notes": ["Sites are numbered by element in the order of the structure's list, and are given only where an element's atoms differ by 0.05 e or more.", "A Bader charge is not an oxidation state: in a salt it's usually smaller, and in an alloy it also counts how the atoms share the space.", "Our own script averages the atoms' charges, and gives any maximum of the density on a bond between two like atoms of a non-metal or metalloid to those atoms.", "Electrons between the atoms, as in an electride, count as an atom's unless the density has a maximum there.", "The values leave out spin–orbit coupling."], "structure": {"cell": {"a": 8.225, "c": 20.486}, "sites": [["Ag", "6c", 0, 0, 0.3946], ["Sb", "3a", 0, 0, 0], ["Sb", "9d", 0.5, 0, 0.5], ["Te", "6c", 0, 0, 0.2577], ["Se", "18h", 0.1578, 0.8422, 0.0876]], "relaxed_in": "r²SCAN+rVV10", "starting_structure": "a calculated one from the Alexandria database"}, "values": {"mean_charges_e": {"Ag": 0.33, "Sb": 0.97, "Te": -0.3, "Se": -0.65}, "charges_of_unlike_sites_e": {"Sb1": 1.06, "Sb2": 0.94}, "mean_basin_volumes_Å3": {"Ag": 23.5, "Sb": 22.3, "Te": 39.0, "Se": 31.0}}, "ground_state": {"method": "r²SCAN+rVV10", "program": "our DFT code", "energy_above_hull_meV_per_atom": 78, "magnetic_order": "none"}, "run_times": {"this_property": ["Our DFT code, r²SCAN+rVV10 single point with Bader charges (14 atoms, 6×6×6 k-mesh): 20 s on 16 vCPUs (AMD EPYC)."]}}